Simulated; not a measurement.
{"formula": "BaPt2Bi2", "space_group": "I4/mmm", "property": "relaxed structure and formation energy", "method": {"name": "r²SCAN+rVV10", "program": "dft"}, "notes": ["A learned potential took the relaxation's first steps, and DFT finished it. No distortion of lower symmetry was looked for, except any that an order of spins or orbitals brings, so the crystal may be unstable against one.", "The hull is built from a list of measured and predicted phases of these elements, in the same method. Most of those were relaxed by a learned potential and then loosely by DFT, which in a few left the potential's cell as it was.", "In our tests the cohesive energies of 22 transition metals missed by 0.4 eV per atom on average, and a compound carries its elements' errors in proportion.", "Without spin–orbit coupling, which lowers free atoms of Tl, Pb, Bi and Po, the cohesive energy is too high.", "The states at the Fermi level are averaged over about 0.1 eV.", "The formation energy is relative to bcc Ba, fcc Pt and rhombohedral Bi."], "structure": {"cell": {"a": 4.962, "c": 10.601}, "sites": [["Ba", "2a", 0, 0, 0], ["Pt", "4e", 0, 0, 0.3731], ["Bi", "4d", 0, 0.5, 0.25]], "relaxed_in": "r²SCAN+rVV10", "before_relaxation": {"source": "a calculated one from the Alexandria database", "space_group": "I4/mmm", "cell": {"a": 5.001, "c": 10.892}, "sites": [["Ba", "2a", 0, 0, 0], ["Pt", "4e", 0, 0, 0.3758], ["Bi", "4d", 0, 0.5, 0.25]]}}, "values": {"formation_energy_eV_per_atom": -0.616, "energy_above_hull_meV_per_atom": 75, "cohesive_energy_eV_per_atom": 4.53, "band_gap_eV": 0.0, "states_at_fermi_level_per_eV_per_atom": 0.45, "unenhanced_sommerfeld_coefficient_mJ_per_K2_per_mol_of_atoms": 1.06, "density_g_per_cm3": 12.03, "volume_Å3_per_atom": 26.1, "magnetic_order": "none", "formation_energy_with_spin_orbit_eV_per_atom": -0.551, "band_gap_with_spin_orbit_eV": 0.0, "states_at_fermi_level_with_spin_orbit_per_eV_per_atom": 0.53, "dimensions_of_bonding": 3, "is_polar": false, "nearest_neighbours_Å": {"Pt–Pt": 2.69, "Pt–Bi": 2.8, "Ba–Bi": 3.63}, "neighbours": {"Ba": "8 Bi at 3.63 Å and 10 Pt (8 at 3.76 and 2 at 3.96 Å)", "Pt": "1 Pt at 2.69 Å, 4 Bi at 2.80 Å and 5 Ba (4 at 3.76 and 1 at 3.96 Å)", "Bi": "4 Pt at 2.80 Å, 4 Bi at 3.51 Å and 4 Ba at 3.63 Å"}, "lowest_mixture_of_other_formulas": [{"formula": "BaPtBi2", "space_group": "Cmcm", "share_of_atoms": 0.667, "formation_energy_eV_per_atom": -0.758, "structure_is_by_analogy": true}, {"formula": "BaPt5", "space_group": "P6/mmm", "share_of_atoms": 0.2, "formation_energy_eV_per_atom": -0.543, "structure_is_from": "the Materials Project"}, {"formula": "PtBi", "space_group": "P6_3/mmc", "share_of_atoms": 0.133, "formation_energy_eV_per_atom": -0.27, "structure_is_from": "the Materials Project"}], "energy_above_that_mixture_meV_per_atom": 34}, "notes_on_the_results": {"notes": ["The values with spin–orbit coupling rest on a further run, with no atom moved. All the others leave it out. In our tests on four compounds of Pb, formation energies lay 0.12 eV per atom below measured enthalpies on average without the coupling, and 0.03 below with it. The coupling's change in the states at the Fermi level is only rough, above all near a band's edge, since its tetrahedra aren't corrected for the bands' curvature.", "The crystal lies 75 meV per atom above another structure of this formula, one built by analogy with a form of BaPd₂Bi₂, in space group P2_1/m. That structure has a formation energy of −0.691 eV per atom and 26.0 Å³ per atom, and is listed with 10 atoms in its primitive cell. On its own mesh of k-points, that structure's gap is zero in r²SCAN+rVV10.", "No lower state came from starting with parallel spins."], "on_the_method": {"known_error": "On compounds with a large volume per atom in our tests, it missed measured formation enthalpies by 0.06 eV per atom and volumes by 1.7% on average. Its competing phases and elements may have used any of our builds. Put on one zero, their energies agreed within 0.13 meV per atom in nine of ten, but about one magnetic run in fifty ended in another state."}}, "run_times": {"relaxation_and_ground_state": ["The learned potential PET-MAD, first guess at the structure, which DFT may not use (5 atoms): 10 s on 4 vCPUs (Intel Xeon).", "r²SCAN+rVV10 single point, 5 runs (5 atoms): from 8 s (75 k-points, spin-polarised) to 19 s (800 k-points) on 4 vCPUs (Intel Xeon), summing to 58 s.", "r²SCAN+rVV10 relaxation (5 atoms, 288 k-points, 6 steps): 20 s on 4 vCPUs (Intel Xeon).", "r²SCAN+rVV10 single point with band energies (5 atoms, 400 k-points, bands at 153 k-points): 27 s on 4 vCPUs (Intel Xeon).", "r²SCAN+rVV10 single point with density of states (5 atoms, 147 k-points, 1,176-point k-mesh for the density of states): 20 s on 4 vCPUs (Intel Xeon).", "r²SCAN+rVV10+SOC single point with density of states (5 atoms, 147 k-points, 1,176-point k-mesh for the density of states): 22 s on 16 vCPUs (Intel Xeon).", "Together these used 15 vCPU-minutes."]}}